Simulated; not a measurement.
{"material": "amorphous SiO₂/largely crystalline HfO₂ with an oxide layer of 50% Eu and 50% Rb", "family": "dipole layers between amorphous silica and largely crystalline hafnia", "design": {"dopant": "Eu", "codopant": "Rb", "share": 50}, "added_cations_1e14_per_cm2": {"Eu": 3.63, "Rb": 3.63}, "method": "Learned potentials made this structure. NEP89 quenched the two films, and PET-MAD relaxed them, and then, with every mass set to 25 u, melted the middle of the stack at 5000 K, held it at 3200 K for 4.5 ps, cooled it to 1400 K in 9 ps and then to 100 K, and relaxed it. r²SCAN in VASP at 420 eV (PAW, Γ point, dipole correction) then relaxed it for up to 12 steps, towards 0.12 eV/Å. Atoms tagged 0 stayed where the potentials put them, and those tagged 2 moved as one body. A threshold shift is the vacuum step of a blank, which is the same stack with a layer of HfO₂, less this stack's. The learned potential is poor for open 4f shells, so it melted Y in place of Eu, and only the DFT relaxation tells the two apart. There Eu is trivalent, with its 4f electrons held in the core, so their levels are left out of the gap. Our DFT code has no PAW file of Eu, Gd or Yb with 4f in the core, so VASP calculated these cells. The undoped ones are our DFT code's.", "check_against_measurements": "This method missed its check: for six elements, differences between mean shifts were 0.32 V off, where 0.25 was allowed and predicting no change gives 0.44. That supports a large change's direction, and not its size. The other quantities are unchecked. No measured shift was compared for Eu. No measured shift was compared for Rb.", "limits": "There is no silicon channel, gate metal or fixed charge, and the layer was put at the interface by hand. The potentials have no explicit long-range electrostatics. PET-MAD's energies favour large dipoles more than r²SCAN's do, so it probably exaggerates differences between layers. The slab's free faces can set its gap. The melt's height is fixed by an assumed volume for each oxide, which the added thickness mostly repeats.", "note": "This is one small glass. Its step scatters from glass to glass by 0.6 to 1.2 V, depending on the layer, so only the mean of many is a prediction. A state's shares are of its weight inside VASP's PAW spheres, and another division would give other shares.", "zero_of_the_shifts": "The blank only adds HfO₂ to HfO₂, which should shift nothing, yet its vacuum step lies 0.26 ± 0.05 V from that of the stack with no layer, for an unknown cause. So the zero of these shifts is unsure by about that much, and those from the blank were mostly more negative than the measured ones.", "threshold_shift_of_all_cells_V": {"mean": -1.35, "standard_error": 0.097, "cells": 124, "mean_from_the_stack_with_no_layer": -1.085}, "r2SCAN": {"vacuum_step_hafnia_less_silica_eV": -0.556, "slab_gap_eV": 3.697, "highest_filled_state_shares": {"O": 0.97, "Si": 0.02, "Hf": 0.0, "Rb": 0.01, "Eu": 0.0}, "lowest_empty_state_shares": {"O": 0.52, "Si": 0.38, "Hf": 0.03, "Rb": 0.02, "Eu": 0.05}, "threshold_shift_V": -0.42, "largest_force_left_eV_per_angstrom": 0.111, "dopants": {"Eu": {"effective_coordination_number": 5.51, "oxygen_bond_angstrom": 2.323, "share_of_its_oxygens_on_Si": 0.17, "share_of_its_oxygens_on_Hf": 0.78}, "Rb": {"effective_coordination_number": 5.35, "oxygen_bond_angstrom": 2.915, "share_of_its_oxygens_on_Si": 0.81, "share_of_its_oxygens_on_Hf": 0.19}}, "Si_O_Si_bridges": 45, "oxygens_on_one_Si": 6, "O_O_bonds": 0}, "structure_from_the_learned_potentials": {"cell_angstrom": [10.5, 10.5, 30.0], "elements": "O O O O O O Si O Si Si Si O O O O O Si Si Si O O O O O O Si Si Si O O O Si O O O O Si O O O O Si O O O O Si Si O O Si Si O O Si O O O O O Si Si Si Si O O O Si O O O Si O O Hf O O Hf O Hf O O O Hf O Hf O O O O Hf O Hf Hf Hf Hf O O O O O O Hf O O O Hf O Hf O O O O Hf O O Hf Hf O O O Hf O O Hf O Hf O O O Hf Hf O O O Hf Hf O O O O Hf O O Rb Eu Eu Rb O Rb Eu O O O O Eu Rb O O O", "tags": "1011100110110100010100100110001000010111100100001000111100111110010101012111221222212211122121112112112221111211222212122112211221112212211122211111111111111111", "positions_angstrom": [[7.894, 2.696, 10.004], [5.072, 6.774, 6.763], [4.679, 6.284, 10.459], [7.456, 4.446, 12.057], [1.51, 1.191, 12.808], [7.881, 7.636, 6.426], [1.552, 8.604, 6.769], [4.846, 8.78, 10.504], [3.32, 5.435, 10.043], [4.148, 9.952, 6.601], [8.479, 0.301, 12.022], [5.807, 8.593, 14.539], [2.979, 3.093, 6.671], [6.117, 6.139, 13.529], [3.766, 5.393, 8.493], [9.77, 1.144, 8.858], [4.413, 2.364, 6.902], [6.16, 9.976, 13.655], [8.202, 1.289, 9.262], [3.446, 3.938, 10.8], [1.189, 4.68, 8.252], [5.832, 3.13, 6.594], [3.742, 2.36, 12.993], [2.469, 7.542, 7.633], [9.342, 5.638, 5.705], [4.009, 9.038, 11.917], [2.666, 1.57, 13.984], [9.357, 4.074, 6.152], [6.7, 7.83, 8.618], [0.802, 9.751, 7.632], [1.829, 6.107, 10.154], [0.252, 5.694, 9.113], [4.373, 0.968, 6.054], [9.897, 6.681, 8.113], [2.63, 5.498, 6.17], [6.951, 7.035, 11.15], [3.447, 0.871, 9.055], [8.145, 1.862, 12.399], [0.763, 10.094, 10.331], [5.723, 2.622, 11.422], [8.742, 6.511, 13.066], [7.42, 2.819, 6.874], [1.883, 1.278, 8.872], [4.107, 7.679, 12.764], [0.444, 3.66, 6.064], [4.423, 2.023, 8.49], [1.805, 4.212, 6.796], [0.62, 0.262, 8.872], [7.556, 9.758, 12.841], [3.784, 10.035, 8.194], [9.432, 7.019, 6.573], [6.34, 7.835, 7.04], [4.92, 10.179, 12.636], [9.823, 5.254, 10.266], [5.771, 7.46, 10.108], [4.026, 6.534, 15.112], [8.34, 2.939, 5.466], [7.462, 1.465, 7.807], [6.314, 0.623, 14.74], [3.668, 1.139, 10.66], [4.112, 2.552, 11.424], [7.374, 6.059, 12.455], [4.967, 7.189, 14.048], [3.541, 6.37, 7.218], [8.438, 3.956, 7.55], [8.04, 0.126, 10.42], [2.795, 9.296, 5.896], [7.291, 2.969, 11.475], [5.598, 9.187, 6.476], [2.405, 9.397, 11.996], [0.24, 7.899, 6.029], [1.112, 10.405, 11.907], [7.643, 3.136, 22.516], [0.701, 9.969, 18.836], [2.033, 6.626, 20.426], [3.513, 4.889, 20.842], [7.642, 10.137, 22.517], [3.804, 1.382, 23.013], [2.193, 2.754, 14.987], [1.139, 6.631, 24.108], [7.687, 1.384, 24.473], [10.171, 6.633, 22.714], [10.17, 3.133, 22.716], [7.419, 3.169, 20.312], [2.434, 4.882, 24.484], [1.139, 3.131, 24.109], [3.332, 6.665, 18.896], [4.033, 1.471, 17.134], [8.787, 1.34, 20.826], [7.686, 4.884, 24.471], [6.394, 3.131, 24.103], [0.926, 8.386, 20.81], [9.056, 4.882, 23.001], [2.086, 3.141, 20.569], [4.693, 4.89, 19.053], [7.338, 10.176, 20.336], [10.493, 1.382, 24.529], [0.916, 1.783, 17.591], [5.839, 10.202, 18.546], [5.247, 1.381, 24.534], [1.161, 8.336, 16.387], [3.308, 10.197, 19.003], [1.14, 10.131, 24.109], [10.492, 4.883, 24.53], [2.393, 6.635, 22.527], [5.849, 3.151, 18.802], [2.366, 3.202, 16.965], [8.73, 4.908, 20.766], [4.663, 1.45, 19.148], [10.169, 10.132, 22.718], [3.485, 8.373, 20.836], [3.501, 1.395, 20.918], [4.917, 10.132, 22.721], [6.393, 6.631, 24.102], [2.434, 1.385, 24.486], [5.246, 8.381, 24.534], [4.659, 8.373, 19.093], [9.057, 1.382, 23.001], [0.744, 6.87, 18.83], [2.392, 3.136, 22.526], [7.644, 6.636, 22.516], [7.317, 6.612, 20.318], [5.818, 6.625, 18.789], [2.434, 8.384, 24.483], [3.806, 8.382, 23.012], [8.744, 8.403, 20.882], [9.982, 8.371, 19.3], [5.246, 4.882, 24.534], [7.686, 8.383, 24.471], [8.868, 2.996, 18.784], [2.033, 10.124, 20.49], [9.978, 1.268, 19.015], [10.492, 8.381, 24.531], [4.917, 3.132, 22.721], [8.634, 6.832, 18.748], [6.394, 10.131, 24.103], [9.057, 8.382, 23.001], [3.184, 3.052, 18.962], [6.257, 1.374, 20.527], [6.24, 8.456, 20.475], [4.918, 6.631, 22.72], [3.804, 4.881, 23.013], [2.392, 10.138, 22.527], [6.246, 4.872, 20.543], [9.112, 8.015, 15.252], [2.565, 6.683, 16.758], [9.995, 5.024, 18.725], [5.496, 3.676, 15.049], [3.864, 4.637, 17.15], [0.181, 4.405, 12.605], [2.039, 10.136, 16.976], [1.092, 4.715, 17.103], [0.925, 1.476, 20.446], [8.704, 10.121, 18.794], [9.998, 10.277, 12.392], [5.122, 10.301, 16.35], [9.454, 7.904, 10.752], [0.98, 4.765, 20.323], [3.95, 8.624, 17.116], [3.069, 0.284, 14.877]]}, "structure_after_r2SCAN": {"cell_angstrom": [10.5, 10.5, 30.0], "elements": "O O O O O O Si O Si Si Si O O O O O Si Si Si O O O O O O Si Si Si O O O Si O O O O Si O O O O Si O O O O Si Si O O Si Si O O Si O O O O O Si Si Si Si O O O Si O O O Si O O Hf O O Hf O Hf O O O Hf O Hf O O O O Hf O Hf Hf Hf Hf O O O O O O Hf O O O Hf O Hf O O O O Hf O O Hf Hf O O O Hf O O Hf O Hf O O O Hf Hf O O O Hf Hf O O O O Hf O O Rb Eu Eu Rb O Rb Eu O O O O Eu Rb O O O", "tags": "1011100110110100010100100110001000010111100100001000111100111110010101012111221222212211122121112112112221111211222212122112211221112212211122211111111111111111", "positions_angstrom": [[7.84, 2.691, 9.999], [5.072, 6.774, 6.763], [4.59, 6.4, 10.428], [7.372, 4.479, 12.021], [1.356, 1.361, 12.565], [7.881, 7.636, 6.426], [1.552, 8.604, 6.769], [4.857, 8.885, 10.506], [3.276, 5.488, 10.027], [4.148, 9.952, 6.601], [8.418, 0.321, 12.035], [5.706, 8.626, 14.527], [2.979, 3.093, 6.671], [5.996, 6.166, 13.524], [3.766, 5.393, 8.493], [9.77, 1.144, 8.858], [4.413, 2.364, 6.902], [6.079, 10.041, 13.717], [8.202, 1.289, 9.262], [3.414, 4.003, 10.778], [1.189, 4.68, 8.252], [5.832, 3.13, 6.594], [3.582, 2.5, 12.983], [2.469, 7.542, 7.633], [9.342, 5.638, 5.705], [3.971, 9.14, 11.902], [2.373, 1.76, 13.841], [9.357, 4.074, 6.152], [6.7, 7.83, 8.618], [0.802, 9.751, 7.632], [1.777, 6.161, 10.088], [0.252, 5.694, 9.113], [4.373, 0.968, 6.054], [9.897, 6.681, 8.113], [2.63, 5.498, 6.17], [6.884, 7.065, 11.165], [3.447, 0.871, 9.055], [8.094, 1.89, 12.39], [0.704, 10.049, 10.303], [5.658, 2.643, 11.444], [8.632, 6.524, 13.095], [7.42, 2.819, 6.874], [1.883, 1.278, 8.872], [4.044, 7.756, 12.71], [0.444, 3.66, 6.064], [4.423, 2.023, 8.49], [1.805, 4.212, 6.796], [0.62, 0.262, 8.872], [7.485, 9.83, 12.908], [3.784, 10.035, 8.194], [9.432, 7.019, 6.573], [6.34, 7.835, 7.04], [4.862, 10.26, 12.671], [9.811, 5.23, 10.251], [5.735, 7.528, 10.112], [3.869, 6.634, 15.063], [8.34, 2.939, 5.466], [7.462, 1.465, 7.807], [6.155, 0.675, 14.82], [3.646, 1.184, 10.659], [4.047, 2.613, 11.424], [7.27, 6.073, 12.465], [4.858, 7.251, 14.016], [3.541, 6.37, 7.218], [8.438, 3.956, 7.55], [8.012, 0.128, 10.423], [2.795, 9.296, 5.896], [7.229, 2.988, 11.468], [5.598, 9.187, 6.476], [2.368, 9.506, 11.985], [0.24, 7.899, 6.029], [1.03, 10.442, 11.86], [6.717, 3.389, 22.32], [-0.125, 10.207, 18.608], [1.173, 6.888, 20.212], [2.626, 5.133, 20.671], [6.716, 10.39, 22.321], [2.878, 1.635, 22.818], [1.71, 2.884, 14.807], [0.213, 6.884, 23.913], [6.761, 1.637, 24.278], [9.245, 6.886, 22.519], [9.244, 3.386, 22.521], [6.578, 3.413, 20.136], [1.508, 5.135, 24.289], [0.213, 3.384, 23.913], [2.524, 6.898, 18.724], [3.304, 1.704, 17.009], [7.924, 1.591, 20.626], [6.76, 5.137, 24.276], [5.468, 3.384, 23.907], [0.054, 8.648, 20.628], [8.13, 5.135, 22.805], [1.225, 3.384, 20.374], [3.864, 5.126, 18.947], [6.479, 10.429, 20.165], [9.567, 1.635, 24.333], [0.133, 2.113, 17.444], [5.045, 10.459, 18.485], [4.321, 1.634, 24.339], [0.644, 8.585, 16.003], [2.504, 10.425, 18.846], [0.214, 10.384, 23.913], [9.566, 5.136, 24.335], [1.467, 6.888, 22.332], [5.038, 3.39, 18.651], [1.646, 3.448, 16.792], [7.854, 5.154, 20.573], [3.839, 1.694, 19.025], [9.243, 10.384, 22.522], [2.594, 8.614, 20.651], [2.61, 1.647, 20.732], [3.991, 10.385, 22.526], [5.467, 6.884, 23.906], [1.508, 1.638, 24.29], [4.32, 8.634, 24.338], [3.847, 8.609, 18.973], [8.131, 1.635, 22.806], [-0.083, 7.174, 18.619], [1.466, 3.389, 22.33], [6.718, 6.889, 22.32], [6.478, 6.846, 20.146], [4.992, 6.853, 18.646], [1.508, 8.637, 24.287], [2.88, 8.634, 22.816], [7.862, 8.653, 20.705], [9.129, 8.634, 19.154], [4.32, 5.134, 24.338], [6.76, 8.636, 24.275], [8.024, 3.214, 18.589], [1.171, 10.37, 20.291], [9.142, 1.513, 18.821], [9.566, 8.634, 24.335], [3.991, 3.385, 22.526], [7.802, 7.099, 18.581], [5.468, 10.384, 23.908], [8.131, 8.635, 22.805], [2.38, 3.303, 18.797], [5.4, 1.636, 20.394], [5.387, 8.688, 20.33], [3.992, 6.884, 22.524], [2.878, 5.134, 22.817], [1.466, 10.391, 22.331], [5.383, 5.11, 20.387], [8.604, 8.04, 15.277], [2.052, 6.924, 16.454], [9.192, 5.261, 18.427], [5.12, 3.918, 15.308], [3.145, 4.834, 17.007], [0.028, 4.438, 12.708], [1.354, 10.417, 16.776], [0.401, 4.975, 16.798], [0.068, 1.724, 20.238], [7.877, 10.365, 18.639], [9.937, 10.283, 12.378], [4.541, 10.546, 16.222], [9.435, 7.869, 10.823], [0.143, 5.012, 20.07], [3.308, 8.854, 16.97], [2.738, 0.451, 14.703]]}, "run_times": ["melt and quench of 2 cells with the learned potential PET-MAD, 64 runs (160 atoms): 1,997 to 6,272 s each on 4 vCPUs (AMD EPYC, Intel Xeon).", "r²SCAN relaxation in VASP, 124 runs (160 atoms): 859 to 5,820 s each on 16 vCPUs (AMD EPYC, Intel Xeon).", "HSE06 single point in VASP, 4 runs (160 atoms): 1,174 to 1,704 s each on 16 vCPUs (AMD EPYC).", "r²SCAN relaxation in VASP, with no result as it passed its time limit: 24,004 s on 16 vCPUs (AMD EPYC)."]}